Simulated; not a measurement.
{"material": "amorphous Hf₇₁La₂₃Al₆ oxynitride with 36% N", "family": "amorphous high-κ oxides", "design": {"base": "Hf", "second": "Al", "second_percent": 6, "third": "La", "third_percent": 23, "fourth": null, "fourth_percent": 0, "nitrogen": 36}, "nominal_atomic_percent": {"Al": 2.33, "Hf": 27.6, "La": 8.94, "N": 22.0, "O": 39.12}, "method": "One cell of this glass, which learned potentials quenched from the melt and DFT then relaxed. One cell's values scatter about the glass's. Springs kept the hot anions from pairing. So fast a quench leaves more disorder than a real glass has, and the composition may really crystallise or unmix. VASP then calculated the cells in r²SCAN+rVV10 at one k-point, without spin. A learned potential proposes how the ions follow a strain or a field, and directions in which it slides are pinned. That can leave one cell's modulus a fifth too high. The moduli are Voigt's averages, an upper bound. Neighbours are counted within 1.32 times the cation's usual distance to its three nearest anions, and their means are over the cations. The mean bond length averages each kind of bond's median. The formation energy is from the elements' crystals and molecules, with no correction. The electrons' responses are plain r²SCAN's. The spectrum is of independent electrons on a finer mesh, with the empty bands raised by HSE06's shift. Tauc's line is fitted where α is 30,000 to 200,000 per cm, and no gap is given where it ends well below the cells' lowest transitions. The index is at 633 nm, from ε∞ in a finite field, with that spectrum's dispersion.", "check_against_measurements": {"summary": "Against measurements on dense films and bulk glasses of oxides and oxynitrides, this method's mean error, and its root-mean-square error in a change, were: density 1% low and 5% (45 cases); Young's modulus 18% low and 21% (29 cases); index 1% high and 3% (34 cases); dielectric constant κ 3% low and 37% (76 cases); Tauc gap 13% low and 23% (31 cases, and 1 with no value). Over amorphous materials of all sorts, they were 1% high and 2% for 50 bond lengths, and 1% high and 13% for 53 coordination numbers. No formation energy or thermal conductivity was compared.", "properties": {"density": {"bar": "met", "least_change_taken_as_resolved": "12%"}, "Young's modulus": {"bar": "missed, with an error in a change of 21% (23% among films), against a bar of 11% and 64% for predicting no change", "least_change_taken_as_resolved": "26%"}, "refractive index": {"bar": "missed, with an error in a change of 4.1% among films, against a bar of 3.5% and 19% for predicting no change", "least_change_taken_as_resolved": "7%"}, "dielectric constant κ": {"bar": "missed, with an error in a change of 37% (45% among films), against a bar of 15% and 90% for predicting no change", "least_change_taken_as_resolved": "57%"}, "Tauc gap": {"bar": "missed, with an error in a change of 23%, against a bar of 9% and 39% for predicting no change", "least_change_taken_as_resolved": "26%"}, "mean bond length": {"bar": "missed, with an error in a change of 2.7% among films, against a bar of 2% and 22% for predicting no change", "least_change_taken_as_resolved": "4%"}, "mean coordination number": {"bar": "missed, with an error in a change of 13% (15% among films), against a bar of 10% and 69% for predicting no change", "least_change_taken_as_resolved": "17%"}}}, "atoms_in_the_cell": {"Al": 2, "Hf": 29, "La": 9, "N": 23, "O": 40}, "density_g_per_cm3": 8.636, "youngs_modulus_gpa": 133.81, "mean_coordination": 5.775, "mean_bond_length_angstrom": 2.198, "formation_energy_ev_per_atom": -2.934, "static_dielectric_constant": 21.719, "refractive_index": 2.322, "tauc_gap_ev": 3.741, "bulk_modulus_gpa": 119.468, "shear_modulus_gpa": 50.943, "electronic_dielectric_constant": 5.113, "hse06_gap_between_levels_at_gamma_ev": 3.665, "failures": [], "structure_from_the_learned_potential": {"cubic_cell_side_angstrom": 11.292, "positions_angstrom": {"Al": [[1.377, 0.755, 10.363], [11.255, 4.375, 2.35]], "Hf": [[10.998, 0.692, 8.044], [1.218, 0.991, 2.588], [8.096, 3.639, 4.013], [2.664, 5.144, 6.625], [7.939, 9.681, 1.048], [5.508, 3.332, 5.937], [11.21, 8.635, 2.504], [6.475, 4.483, 8.825], [0.045, 6.338, 4.603], [0.32, 6.383, 11.166], [8.506, 2.518, 7.003], [11.033, 9.415, 5.673], [3.646, 2.272, 8.696], [2.936, 8.53, 4.627], [2.262, 9.841, 0.752], [8.501, 10.028, 7.86], [2.858, 3.599, 3.498], [5.018, 8.396, 1.19], [8.843, 0.014, 4.213], [0.707, 3.336, 9.046], [10.213, 9.361, 10.349], [8.849, 6.463, 1.785], [3.549, 2.341, 0.726], [4.966, 9.893, 9.586], [5.643, 10.035, 6.186], [7.329, 7.309, 10.048], [2.756, 6.227, 1.851], [3.855, 5.71, 10.096], [4.838, 7.261, 7.464]], "La": [[9.67, 1.731, 0.881], [10.045, 6.287, 7.966], [0.028, 3.062, 5.481], [2.54, 0.442, 6.107], [6.91, 1.197, 9.976], [6.331, 4.086, 1.075], [5.823, 6.724, 4.132], [5.4, 0.432, 3.09], [1.88, 8.98, 8.697]], "N": [[10.444, 2.84, 7.656], [0.778, 10.211, 10.597], [8.864, 10.895, 10.97], [0.703, 5.311, 6.221], [0.965, 8.091, 4.234], [2.164, 0.686, 0.743], [9.558, 8.336, 0.864], [3.525, 8.984, 10.64], [6.422, 9.12, 10.986], [4.293, 9.199, 7.777], [3.859, 4.243, 5.085], [4.096, 10.259, 4.897], [2.27, 3.467, 7.698], [5.598, 6.611, 9.263], [4.667, 3.844, 9.84], [3.74, 4.173, 1.757], [3.908, 7.534, 3.004], [1.311, 7.748, 1.215], [1.416, 5.181, 3.216], [8.72, 8.38, 9.01], [7.694, 4.114, 5.99], [1.788, 0.696, 8.455], [10.33, 5.305, 1.079]], "O": [[6.844, 11.171, 4.987], [6.181, 8.102, 6.047], [0.566, 2.817, 1.808], [3.388, 1.697, 2.727], [1.703, 9.467, 6.318], [8.998, 10.086, 5.966], [10.67, 9.973, 8.13], [10.181, 9.833, 3.854], [10.444, 0.899, 2.898], [8.821, 0.742, 8.168], [4.209, 10.116, 1.751], [0.021, 7.649, 9.628], [3.605, 7.032, 5.783], [8.974, 1.893, 5.094], [0.041, 0.377, 6.073], [8.135, 2.864, 2.086], [2.285, 2.557, 10.298], [11.275, 5.04, 9.578], [9.93, 7.155, 3.329], [6.65, 2.606, 7.923], [6.57, 10.536, 8.074], [7.467, 5.374, 3.033], [10.377, 7.594, 6.107], [1.29, 10.238, 2.618], [5.302, 5.048, 7.13], [4.61, 0.607, 9.633], [6.719, 8.244, 2.351], [1.683, 1.982, 4.38], [11.113, 1.683, 10.067], [2.112, 5.521, 11.167], [7.804, 11.11, 2.473], [6.198, 2.751, 4.107], [7.437, 6.164, 0.374], [7.407, 3.333, 10.398], [8.085, 5.65, 8.959], [4.504, 6.492, 0.568], [3.022, 6.442, 8.321], [4.43, 1.793, 6.8], [5.455, 1.788, 0.811], [10.149, 4.355, 3.83]]}}, "structure_relaxed_by_dft": {"cubic_cell_side_angstrom": 11.269, "positions_angstrom": {"Al": [[1.384, 0.81, 10.351], [11.224, 4.352, 2.32]], "Hf": [[10.981, 0.746, 8.051], [1.259, 0.964, 2.575], [8.032, 3.654, 4.03], [2.643, 5.231, 6.605], [7.928, 9.638, 1.036], [5.465, 3.349, 5.975], [11.196, 8.573, 2.51], [6.456, 4.464, 8.86], [0.009, 6.245, 4.598], [0.278, 6.362, 11.121], [8.51, 2.578, 7.031], [11.003, 9.36, 5.641], [3.636, 2.283, 8.716], [2.945, 8.474, 4.543], [2.24, 9.795, 0.717], [8.488, 10.022, 7.83], [2.86, 3.567, 3.502], [4.966, 8.321, 1.103], [8.84, 0.015, 4.203], [0.736, 3.403, 9.055], [10.21, 9.342, 10.284], [8.817, 6.447, 1.771], [3.599, 2.284, 0.704], [4.958, 9.928, 9.569], [5.645, 10.053, 6.196], [7.28, 7.279, 10.01], [2.768, 6.146, 1.786], [3.71, 5.529, 9.923], [4.852, 7.269, 7.459]], "La": [[9.636, 1.722, 0.925], [9.968, 6.249, 7.934], [11.208, 2.899, 5.311], [2.541, 0.376, 6.064], [6.921, 1.204, 9.966], [6.297, 4.077, 1.075], [5.916, 6.841, 4.115], [5.403, 0.385, 3.045], [1.895, 8.905, 8.642]], "N": [[10.506, 2.831, 7.594], [0.8, 10.232, 10.479], [8.86, 10.867, 10.923], [0.681, 5.173, 6.206], [0.963, 8.009, 4.215], [2.159, 0.655, 0.746], [9.546, 8.283, 0.829], [3.528, 8.971, 10.602], [6.408, 9.108, 10.936], [4.296, 9.236, 7.753], [3.758, 4.174, 5.162], [4.122, 10.195, 4.849], [2.542, 3.97, 8.198], [5.546, 6.523, 9.249], [4.763, 3.746, 9.982], [3.772, 4.124, 1.756], [3.938, 7.439, 2.945], [1.322, 7.727, 1.163], [1.414, 5.128, 3.189], [8.682, 8.353, 8.961], [7.73, 4.183, 6.011], [1.808, 0.92, 8.381], [10.286, 5.286, 1.072]], "O": [[6.833, 11.176, 4.964], [6.247, 8.141, 6.098], [0.548, 2.773, 1.834], [3.376, 1.656, 2.7], [1.706, 9.406, 6.257], [8.975, 10.04, 5.93], [10.62, 9.982, 8.111], [10.152, 9.787, 3.816], [10.43, 0.946, 3.021], [8.809, 0.779, 8.123], [4.163, 10.022, 1.756], [0.027, 7.625, 9.564], [3.664, 7.017, 5.732], [8.897, 1.902, 5.129], [0.037, 0.354, 6.062], [8.11, 2.856, 2.117], [2.271, 2.525, 10.349], [11.099, 5.011, 9.583], [9.886, 7.114, 3.335], [6.6, 2.618, 7.879], [6.561, 10.584, 8.086], [7.429, 5.385, 3.037], [10.373, 7.535, 6.075], [1.264, 10.192, 2.613], [5.3, 5.062, 7.126], [4.574, 0.651, 9.715], [6.715, 8.265, 2.304], [1.733, 1.924, 4.39], [11.091, 1.723, 10.062], [2.031, 5.424, 11.106], [7.832, 11.09, 2.444], [6.141, 2.802, 4.138], [7.356, 6.169, 0.388], [7.496, 3.301, 10.369], [8.066, 5.627, 8.988], [4.359, 6.457, 0.427], [2.998, 6.636, 8.252], [4.329, 1.813, 6.819], [5.52, 1.722, 0.873], [10.104, 4.356, 3.796]]}}, "run_times": ["melt and quench on the learned potential PET-MAD-S 1.6 (with VASP's single points, to correct its pressure), 6 runs (98 to 103 atoms): 3,793 to 6,126 s each on 4 vCPUs (AMD EPYC, Intel Xeon).", "r²SCAN+rVV10 relaxation in VASP, 6 runs (98 to 103 atoms): 527 to 1,661 s each on 16 vCPUs (AMD EPYC, Intel Xeon).", "r²SCAN response to a field in VASP, 4 runs (98 to 103 atoms): 1,988 to 3,196 s each on 16 vCPUs (AMD EPYC, Intel Xeon).", "r²SCAN+rVV10 force constants in VASP, 4 runs (98 to 103 atoms): 660 to 1,588 s each on 16 vCPUs (AMD EPYC).", "r²SCAN+rVV10 elastic constants in VASP, 6 runs (98 to 103 atoms): 1,283 to 2,270 s each on 16 vCPUs (AMD EPYC, Intel Xeon).", "HSE06 levels in VASP, 4 runs (98 to 103 atoms): 335 to 883 s each on 16 vCPUs (AMD EPYC, Intel Xeon).", "r²SCAN optical spectrum in VASP, 4 runs (98 to 103 atoms): 786 to 1,703 s each on 16 vCPUs (AMD EPYC, Intel Xeon).", "r²SCAN response to a field in VASP (again, by damped steps, as the Born charges had missed their sum rule) (103 atoms): 3,430 s on 16 vCPUs (AMD EPYC)."]}